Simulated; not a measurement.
{"formula": "Nb", "space_group": "Im-3m", "property": "lattice thermal conductivity", "of": {"temperature_K": 300}, "method": {"name": "the phonons' Boltzmann equation with three-phonon, four-phonon and isotope scattering but none by electrons, and wave-like tunnelling between branches, on forces from r²SCAN", "program": "The DFT code, phono3py 4.13 and FourPhonon 1.3, with our own scripts for the force constants", "known_error": "Our test against measurement left out runs that failed such a check."}, "notes": ["In r²SCAN the crystal has no gap, or one of under 0.1 eV. Heat that electrons carry, which is most of a good metal's, is left out, and so is their scattering of phonons. In our test, InAs, InSb and black phosphorus, whose calculated gaps are under 0.1 eV, came within 13% of their measured conductivities. Cu, TiC and θ-TaN came within 15% of the lattice's part in published calculations that have that scattering, but W was 4 times as high. Al was about 2 to 3.5 times as high as published even without it.", "The supercells' electrons are smeared by 0.2 eV, which weakens any anomaly that comes from the Fermi surface.", "Wavevectors q are in the reciprocal axes of the conventional cell."], "caution": "Some of these results are doubtful; see the notes after them.", "values": {"conductivity_W_per_m_K": null}, "structure": {"cell": {"a": 3.302}, "sites": [["Nb", "2a", 0, 0, 0]], "relaxed_in": "r²SCAN", "starting_structure": "a measured one from the Crystallography Open Database"}, "ground_state": {"method": "r²SCAN", "program": "dft", "energy_above_hull_meV_per_atom": 0, "magnetic_order": "none"}, "notes_on_the_results": {"notes": ["The conductivity isn't settled, since the fitted force constants miss the cubic forces by 27.5%, where the limit is 25%. That is a failure of the fit, which in a magnet or a metal can come of the electrons changing their state as the atoms move.", "The solution itself came to 64.3 W/(m K), as a mean over directions. That and the figures below may be far off, and count as no values. The force constants were fitted to the forces in 66 randomly displaced supercells.", "The heat capacity is 2.20 MJ/(m³ K). In displacements as large as classical thermal motion's, the cubic forces are 12% of the harmonic ones. The strongest bonds set that figure, which says little of a loosely held atom. Over all the modes, most of which carry little heat, the phonons' widths are on average 0.5% of their frequencies. Four-phonon collisions make 7% of the scattering of those that carry the heat.", "Half of the heat is carried by phonons below 128 cm⁻¹, and nine tenths below 177, in a spectrum that reaches 220. Half is carried by free paths of over 53 nm, in modes that hold 19% of the heat capacity. Half is carried by phonons that are faster than 2.9 km/s, and half by those that live longer than 10 ps. These medians follow whichever modes still carry the heat, so more scattering can raise them.", "By frequency, in steps of 20 cm⁻¹ from zero, the shares of the heat are 1, 5, 4, 7, 11, 15, 17, 18, 12 and 7%, with 1% above 200. By branch, counted from the lowest at each wavevector, they are 35, 42 and 23%.", "These are the 8 modes with the largest shares of the heat on this mesh of 29,791 wavevectors, each with its number of equivalent wavevectors, its frequency, speed and lifetime, and their joint share: branch 3 at q = (1/31, 1/31, 0), ×12, 23 cm⁻¹, 4.9 km/s, 240 ps, 1.5%; branch 3 at q = (2/31, 1/31, 1/31), ×24, 39 cm⁻¹, 5.0 km/s, 96 ps, 0.9%; branch 3 at q = (3/31, 2/31, 1/31), ×48, 59 cm⁻¹, 4.8 km/s, 25 ps, 0.4%; branch 3 at q = (2/31, 0, 0), ×6, 36 cm⁻¹, 5.4 km/s, 110 ps, 0.3%; branch 3 at q = (4/31, 3/31, 1/31), ×48, 79 cm⁻¹, 4.4 km/s, 18 ps, 0.3%; branch 3 at q = (5/31, 3/31, 2/31), ×48, 95 cm⁻¹, 4.3 km/s, 15 ps, 0.3%; branch 3 at q = (5/31, 2/31, 1/31), ×48, 89 cm⁻¹, 4.7 km/s, 12 ps, 0.3%; branch 2 at q = (1/31, 1/31, 0), ×12, 12 cm⁻¹, 2.7 km/s, 120 ps, 0.2%. The modes nearest Γ also stand for the longer waves that the mesh misses, so their shares, and those of the lowest frequencies, depend on the mesh.", "It would be 18% higher without four-phonon scattering, the same with one isotope of each element, and 43% lower by relaxation times, which treat every collision as resisting the flow. Tunnelling between modes gives under 0.5% of it. In grains of 100 nm, whose walls scatter every phonon, it is 40.1 W/(m K), or 62% as much.", "A separate calculation of its harmonic spectrum, by frozen waves, found no imaginary mode at its own wavevectors."]}, "run_times": {"this_property": ["Drawing of randomly displaced supercells: 1 s on 4 vCPUs (AMD EPYC).", "r²SCAN single point, 68 runs: from 7 s (16 atoms, 72 k-points) to 92 s (29 atoms, 112 k-points) on 16 vCPUs, summing to 30 min.", "r²SCAN single point, 2 runs (18 atoms, 48 k-points): 56 to 60 s each on 4 vCPUs (AMD EPYC).", "phono3py and FourPhonon, phonon Boltzmann transport with three-phonon scattering and randomly sampled four-phonon processes, after a fit of force constants to given forces (1 atom, 29,791 three-phonon q-points): 11 min on 16 vCPUs (AMD EPYC).", "Together these used 11 vCPU-hours."]}}